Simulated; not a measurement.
{"material": "amorphous Nd₀.₇Hf₀.₃O₁.₆₅ on GaN", "family": "amorphous insulators on GaN and silicon carbide", "design": {"channel": "GaN", "host": "Nd", "guest": "Hf", "share": 0.3, "nitrogen": 0}, "what": "one cell of amorphous Nd₀.₇Hf₀.₃O₁.₆₅", "formula": "Hf11Nd26O61", "method": "Quenched from the melt with the learned potential PET-MAD, which also gave the vibrations, and relaxed with its cell in r²SCAN (our DFT code). The gap with vibrations is from one snapshot, so its difference from the gap at rest is noisy. A gap is at Γ. It passes over one filled level for every 20 anions, and up to as many empty ones that are spread over fewer than ten atoms. The optical permittivity is from r²SCAN in VASP.", "check_against_measurements": {"summary": "Barriers for holes were compared with 18 photoemission values from three groups, mostly of simple oxides on GaN. A change of insulator within one group's values was 0.63 eV off, against 1.03 eV for predicting no change, but among the metal oxides alone it was hardly better than predicting no change. Barriers for electrons failed the same check (1.6 eV off, no better than no change), and oxynitrides, the interface's own dipole and the other properties are unchecked.", "properties": {"barrier for holes": {"bar": "missed, with an error in a change of 0.63 eV, where 0.5 was allowed and predicting no change gives 1.03", "least_change_taken_as_resolved": "0.65 eV"}}, "failed": {"barrier for electrons": "an error in a change of 1.63 eV, against a bar of 0.50 and 1.60 for predicting no change"}}, "known_limit": "Against 12 measured cases on GaN and SiC, ten of this method's conduction edges were within about 0.8 eV, as often high as low. MgO's was about 3 eV too low, and that of an oxide of Al and Ti 1.5 eV too high. So a change in the barrier for electrons between insulators was no better than predicting none. Where our DFT code holds a lanthanide's 4f shell in the core, it uses pslibrary's PAW files with an added f projector. That projector was set by agreement with VASP, so a repeat in VASP isn't wholly independent.", "caveats": ["The learned potential treated Nd as La. DFT has Nd with its 4f shell in the core, so the edges leave out any 4f levels.", "By our own rule, a cell is partly crystallised if its cations' strongest Bragg peak is over half a perfect crystal's. Glassy ones have 0.15 to 0.4 of it, and some lie between.", "The hybrid's gaps of these glasses can miss those of real films by about 2 eV either way. Silica's is 9.9 eV against a measured 8.9 (Afanas'ev and Stesmans, 2000), and MgO's barriers on GaN are 2.3 eV for holes and 0.1 for electrons, against a measured 1.2 and 2.8 (Supardan and colleagues, 2019)."], "quench_ps": 13.8, "partly_crystallised": false, "density_g_cm3": 7.231, "optical_permittivity_zz": 4.019, "gap_ev": {"r2scan": 3.926, "hse06": 4.933, "dielectric_dependent_pbe0": 5.665, "dielectric_dependent_pbe0_with_vibrations": 5.27}, "cations": {"Hf": {"anions_around": 5.818, "median_bond_angstrom": 2.084}, "Nd": {"anions_around": 6.615, "median_bond_angstrom": 2.415}}, "largest_force_left_ev_angstrom": 0.031, "structure_from_learned_potential": {"lattice_angstrom": [[11.694, 0.0, 0.0], [0.0, 11.694, 0.0], [0.0, 0.0, 11.694]], "sites_fractional": [["O", 0.8707, 0.6518, 0.0283], ["Hf", 0.0602, 0.6915, 0.0968], ["Nd", 0.6407, 0.0154, 0.9732], ["Nd", 0.9046, 0.7073, 0.3862], ["O", 0.9625, 0.124, 0.5365], ["O", 0.8721, 0.318, 0.2011], ["Nd", 0.885, 0.0966, 0.7237], ["Hf", 0.7321, 0.1937, 0.2114], ["Hf", 0.9288, 0.4998, 0.5952], ["Nd", 0.7115, 0.7368, 0.6847], ["O", 0.7612, 0.1668, 0.0477], ["O", 0.5195, 0.4241, 0.8639], ["Nd", 0.4303, 0.2605, 0.5482], ["Nd", 0.9447, 0.2481, 0.0046], ["O", 0.4454, 0.9556, 0.715], ["O", 0.4478, 0.0311, 0.9475], ["O", 0.883, 0.707, 0.8058], ["O", 0.2271, 0.7252, 0.1137], ["Nd", 0.8101, 0.9961, 0.4708], ["O", 0.2577, 0.6579, 0.3584], ["Nd", 0.9572, 0.2777, 0.4027], ["Hf", 0.9274, 0.5537, 0.8723], ["O", 0.0508, 0.3791, 0.5683], ["O", 0.0351, 0.617, 0.5151], ["O", 0.6738, 0.802, 0.8913], ["Nd", 0.4376, 0.5432, 0.6962], ["O", 0.415, 0.242, 0.1244], ["O", 0.6356, 0.3257, 0.2665], ["O", 0.3759, 0.6548, 0.8901], ["Nd", 0.9521, 0.9675, 0.1906], ["O", 0.0312, 0.7862, 0.2438], ["O", 0.8499, 0.4293, 0.9708], ["Nd", 0.8052, 0.4962, 0.156], ["O", 0.4965, 0.1857, 0.7298], ["O", 0.3118, 0.9667, 0.1612], ["O", 0.0501, 0.0641, 0.0258], ["Nd", 0.4359, 0.8433, 0.5407], ["O", 0.6543, 0.9055, 0.585], ["O", 0.6321, 0.5836, 0.7751], ["O", 0.8476, 0.1171, 0.3081], ["Nd", 0.5695, 0.6213, 0.9556], ["Nd", 0.2051, 0.5131, 0.4786], ["O", 0.2264, 0.8723, 0.5159], ["O", 0.8458, 0.4634, 0.7408], ["O", 0.0119, 0.5503, 0.1969], ["Hf", 0.8357, 0.8079, 0.9482], ["O", 0.3099, 0.4039, 0.604], ["O", 0.0536, 0.5517, 0.7466], ["Hf", 0.3644, 0.0892, 0.798], ["O", 0.0651, 0.9762, 0.7176], ["O", 0.6938, 0.0708, 0.7975], ["Nd", 0.4471, 0.0609, 0.2952], ["O", 0.4599, 0.8491, 0.3383], ["O", 0.4658, 0.4928, 0.3587], ["O", 0.7244, 0.6355, 0.2877], ["O", 0.1259, 0.3046, 0.0796], ["O", 0.7194, 0.146, 0.5837], ["O", 0.8934, 0.9505, 0.867], ["Nd", 0.6455, 0.8242, 0.2316], ["O", 0.5197, 0.4906, 0.1135], ["O", 0.0056, 0.8373, 0.0218], ["O", 0.5693, 0.4051, 0.6045], ["O", 0.1516, 0.7864, 0.8507], ["O", 0.8015, 0.6241, 0.548], ["Nd", 0.2459, 0.1285, 0.0626], ["Nd", 0.6469, 0.5202, 0.454], ["Nd", 0.1625, 0.3177, 0.7356], ["Nd", 0.3744, 0.3839, 0.9796], ["O", 0.2675, 0.1539, 0.6568], ["Hf", 0.1381, 0.4292, 0.1883], ["Nd", 0.3491, 0.846, 0.9872], ["O", 0.813, 0.8724, 0.32], ["Hf", 0.5933, 0.0538, 0.6546], ["O", 0.0839, 0.5727, 0.9658], ["Hf", 0.4682, 0.3628, 0.2415], ["O", 0.9364, 0.8508, 0.5296], ["Hf", 0.0726, 0.9423, 0.8899], ["O", 0.2649, 0.4572, 0.8321], ["O", 0.1042, 0.0164, 0.3284], ["Nd", 0.1422, 0.0484, 0.5333], ["O", 0.9865, 0.2343, 0.8135], ["O", 0.5376, 0.6685, 0.5658], ["O", 0.4841, 0.0588, 0.4997], ["O", 0.8399, 0.4188, 0.4679], ["O", 0.1283, 0.3684, 0.3397], ["O", 0.6234, 0.0541, 0.2146], ["Nd", 0.4003, 0.6357, 0.2296], ["O", 0.7729, 0.8937, 0.0863], ["O", 0.2565, 0.6484, 0.6681], ["O", 0.3026, 0.4605, 0.1757], ["Nd", 0.0826, 0.7755, 0.6417], ["Nd", 0.2164, 0.8504, 0.304], ["Hf", 0.205, 0.6169, 0.8332], ["O", 0.4022, 0.2486, 0.3542], ["O", 0.2361, 0.9988, 0.8972], ["O", 0.2912, 0.2245, 0.8872], ["O", 0.5061, 0.7631, 0.0908], ["Nd", 0.6687, 0.3634, 0.7645]]}, "structure_after_r2scan": {"lattice_angstrom": [[11.084, -0.303, 0.068], [-0.303, 11.886, 0.09], [0.068, 0.09, 11.669]], "sites_fractional": [["O", 0.7919, 0.6427, 0.0063], ["Hf", 0.0888, 0.6883, 0.0958], ["Nd", 0.6507, 0.0185, 0.9792], ["Nd", 0.8979, 0.7, 0.3757], ["O", 0.9957, 0.1336, 0.5441], ["O", 0.9188, 0.3344, 0.1909], ["Nd", 0.8874, 0.0828, 0.7208], ["Hf", 0.7478, 0.197, 0.2036], ["Hf", 0.93, 0.4946, 0.5826], ["Nd", 0.7208, 0.7354, 0.6685], ["O", 0.776, 0.1691, 0.0424], ["O", 0.5075, 0.4369, 0.8718], ["Nd", 0.4434, 0.2573, 0.5622], ["Nd", 0.9637, 0.2445, 0.9919], ["O", 0.4385, 0.956, 0.7654], ["O", 0.4524, 0.0606, 0.9798], ["O", 0.8908, 0.7325, 0.7975], ["O", 0.2489, 0.7727, 0.1115], ["Nd", 0.8582, 0.9906, 0.4561], ["O", 0.2959, 0.684, 0.3783], ["Nd", 0.9699, 0.2783, 0.4117], ["Hf", 0.8835, 0.556, 0.8523], ["O", 0.0624, 0.3862, 0.562], ["O", 0.0415, 0.6177, 0.4935], ["O", 0.6563, 0.8083, 0.8755], ["Nd", 0.4327, 0.5242, 0.7054], ["O", 0.3779, 0.2819, 0.1444], ["O", 0.6661, 0.3455, 0.2224], ["O", 0.3743, 0.6505, 0.8768], ["Nd", 0.9516, 0.9516, 0.1814], ["O", 0.0376, 0.7798, 0.2362], ["O", 0.8362, 0.4196, 0.9601], ["Nd", 0.7943, 0.494, 0.1448], ["O", 0.5176, 0.1885, 0.7345], ["O", 0.2942, 0.0272, 0.2439], ["O", 0.0545, 0.0641, 0.0379], ["Nd", 0.4192, 0.7918, 0.5294], ["O", 0.607, 0.8743, 0.5976], ["O", 0.7005, 0.5706, 0.7975], ["O", 0.8694, 0.1254, 0.2981], ["Nd", 0.577, 0.6191, 0.9527], ["Nd", 0.2232, 0.5198, 0.4713], ["O", 0.2221, 0.861, 0.5236], ["O", 0.8553, 0.4308, 0.728], ["O", 0.9844, 0.5658, 0.1947], ["Hf", 0.822, 0.8053, 0.9407], ["O", 0.3176, 0.4002, 0.5977], ["O", 0.0311, 0.5785, 0.7267], ["Hf", 0.3751, 0.1089, 0.8202], ["O", 0.0668, 0.963, 0.7149], ["O", 0.6937, 0.0659, 0.7964], ["Nd", 0.471, 0.0558, 0.3309], ["O", 0.4774, 0.8548, 0.3432], ["O", 0.4393, 0.4881, 0.3491], ["O", 0.7158, 0.6275, 0.289], ["O", 0.141, 0.3151, 0.07], ["O", 0.7328, 0.0926, 0.5709], ["O", 0.8933, 0.9601, 0.88], ["Nd", 0.6417, 0.8093, 0.2299], ["O", 0.5, 0.5, 0.113], ["O", 0.0039, 0.8206, 0.0172], ["O", 0.5794, 0.4004, 0.62], ["O", 0.1708, 0.7904, 0.8429], ["O", 0.7973, 0.6073, 0.5426], ["Nd", 0.2596, 0.1275, 0.0764], ["Nd", 0.6414, 0.5089, 0.4585], ["Nd", 0.1607, 0.3111, 0.7224], ["Nd", 0.3368, 0.4071, 0.992], ["O", 0.2749, 0.1608, 0.6733], ["Hf", 0.0881, 0.4253, 0.184], ["Nd", 0.3714, 0.8429, 0.9341], ["O", 0.8128, 0.8653, 0.318], ["Hf", 0.5842, 0.0275, 0.6573], ["O", 0.0522, 0.5949, 0.9494], ["Hf", 0.4866, 0.3677, 0.2429], ["O", 0.8926, 0.8243, 0.5524], ["Hf", 0.0766, 0.9336, 0.8912], ["O", 0.2374, 0.4587, 0.8261], ["O", 0.0581, 0.9741, 0.3713], ["Nd", 0.1703, 0.0382, 0.5529], ["O", 0.9898, 0.2232, 0.8055], ["O", 0.5395, 0.6395, 0.5719], ["O", 0.4531, 0.0551, 0.5296], ["O", 0.8366, 0.4073, 0.4572], ["O", 0.1392, 0.3845, 0.3348], ["O", 0.6314, 0.0661, 0.2074], ["Nd", 0.3832, 0.6403, 0.2063], ["O", 0.7678, 0.8911, 0.0853], ["O", 0.2651, 0.6426, 0.6532], ["O", 0.2183, 0.5424, 0.1259], ["Nd", 0.0647, 0.7673, 0.6387], ["Nd", 0.2122, 0.8575, 0.3161], ["Hf", 0.1897, 0.6178, 0.819], ["O", 0.492, 0.2502, 0.3704], ["O", 0.2419, 0.0018, 0.9116], ["O", 0.2968, 0.2369, 0.8987], ["O", 0.5074, 0.7595, 0.0809], ["Nd", 0.6669, 0.3554, 0.7899]]}, "run_times": ["r²SCAN and HSE06 on the channel's crystal in our DFT code (4 atoms): 11 s on 16 vCPUs (Intel Xeon).", "melt, quench and vibrations of the glass with PET-MAD, 6 runs (98 atoms): 1,223 to 2,092 s each on 4 vCPUs (AMD EPYC, Intel Xeon).", "r²SCAN relaxation of the glass in our DFT code, 6 runs (98 atoms): 242 to 1,511 s each on 16 vCPUs (Intel Xeon).", "levels of the glass in our DFT code, once with HSE06 and twice with dielectric-dependent PBE0, 6 runs (98 atoms): 516 to 1,019 s each on 16 vCPUs (Intel Xeon).", "melt and quench of the insulator on the channel with PET-MAD, 10 runs (275 atoms): 570 to 1,276 s each on 16 vCPUs (AMD EPYC, Intel Xeon).", "r²SCAN relaxation of the stack in our DFT code, 10 runs (365 atoms): 674 to 1,473 s each on 16 vCPUs (Intel Xeon)."]}